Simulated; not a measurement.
{"formula": "Zn4B2O7", "space_group": "C2", "property": "orbital make-up of the electronic states", "method": {"name": "r²SCAN, with Löwdin's projections of the states", "program": "our DFT code", "known_error": "In our tests on 61 crystals, our DFT code and VASP agreed within 0.05 eV on a centre and 1 point on a share nine times in ten, but another choice of orbitals often changes a share by 10 to 60% of itself, and typically moves a centre by 0.1 eV, or by 0.3 for an early metal's d and 0.7 for a metal's p."}, "notes": ["Our DFT code projects the states on free atoms' orbitals, made orthogonal by Löwdin's method, and our own script averages over energy, so counts and shares are approximate.", "A shell's centre is the mean energy of the middle 80% of its filled states, over all its element's atoms, and its marks are the means around their 10% and 90% points. Its count includes its share of the bonds, so a formally empty shell has one too.", "What a shell has below the lowest energy that is counted, as in the 2s bands of N, O and F, is left out, so its count can be short.", "In our tests against measurement (in arXiv:1505.05245 and arXiv:2007.11150), r²SCAN put the d states of Zn and Cd 1.6 to 3.2 eV too high.", "Energies are from the valence-band top, and states are counted down to −12 eV, or −17 for Zn 3d. A shell may have gaps between its marks, so its centre is a mean and needn't be a level. Weight in a distant band can pull a mark far out, and the centre too.", "The shares of the highest filled and the lowest empty state are means over any states that are degenerate with them. Those within 0.3 eV can differ, since a flatter band nearby can outweigh that state.", "The remaining notes are on the crystal's structure and ground state.", "The gap of an oxide of Zn, Cd, In or tetravalent Sn in r²SCAN is often half the real one."], "caution": "Some of these results are doubtful; see the notes after them.", "values": {"filled_shells": {"Zn 3d": {"electrons_per_atom": 9.9, "centre_eV": -4.64, "lower_mark_eV": -6.1, "upper_mark_eV": -2.5}, "B 2p": {"electrons_per_atom": 1.0, "centre_eV": -5.18, "lower_mark_eV": -6.8, "upper_mark_eV": -2.8}, "O 2p": {"electrons_per_atom": 5.2, "centre_eV": -3.56, "lower_mark_eV": -7.0, "upper_mark_eV": -0.8}}, "shares_within_0.3_eV_of_the_valence_band_top_percent": {"O 2p": 85, "Zn 3d": 12, "the rest": 2}, "shares_within_0.3_eV_of_the_conduction_band_bottom_percent": {"O 2p": 6, "B 2p": 1, "Zn 3d": 1, "the rest": 91}, "shares_of_the_highest_filled_state_percent": {"O 2p": 85, "Zn 3d": 13, "the rest": 2}, "shares_of_the_lowest_empty_state_percent": {"O 2p": 4, "Zn 3d": 1, "B 2p": 1, "the rest": 94}}, "structure": {"cell": {"a": 14.137, "b": 8.194, "c": 9.791, "beta": 116.81}, "sites": [["Zn", "4c", 0.0831, 0, 0.339], ["Zn", "4c", 0.0826, 0.5404, 0.8575], ["Zn", "4c", 0.1043, 0.3144, 0.1672], ["Zn", "4c", 0.1268, 0.7191, 0.1604], ["Zn", "4c", 0.1328, 0.1922, 0.7035], ["Zn", "4c", 0.1443, 0.8378, 0.6699], ["B", "2a", 0, 0.0132, 0], ["B", "2b", 0, 0.6026, 0.5], ["B", "4c", 0.2381, 0.2656, 0.5046], ["B", "4c", 0.2382, 0.2805, 0.0033], ["O", "2a", 0, 0.1814, 0], ["O", "4c", 0.0544, 0.0069, 0.6705], ["O", "4c", 0.0583, 0.5293, 0.1793], ["O", "4c", 0.06, 0.9305, 0.1338], ["O", "4c", 0.07, 0.6076, 0.6373], ["O", "4c", 0.1552, 0.2115, 0.3722], ["O", "4c", 0.1575, 0.3386, 0.8689], ["O", "4c", 0.1756, 0.8433, 0.497], ["O", "4c", 0.1808, 0.6936, 0.0039], ["O", "4c", 0.2342, 0.3073, 0.1382], ["O", "4c", 0.2388, 0.2456, 0.6445]], "relaxed_in": "r²SCAN", "starting_structure": "a calculated one from the Alexandria database"}, "ground_state": {"method": "r²SCAN", "program": "our DFT code", "energy_above_hull_meV_per_atom": 120, "magnetic_order": "none"}, "notes_on_the_results": {"notes": ["The rest of the states lies in shells that aren't named, such as most elements' outer s, or in no orbital, as between the atoms. At the conduction-band bottom it is so large that the named shells are a poor description. Most metals' empty p shells aren't projected on, so their neighbours' counts and shares take in part of that weight."]}, "run_times": {"this_property": ["Our DFT code, r²SCAN single point with density of states (39 atoms, 48 k-points, 448-point k-mesh for the density of states): 2.4 min on 16 vCPUs (AMD EPYC)."]}}